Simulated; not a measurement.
{"formula": "RhTe2", "space_group": "P-3m1", "property": "Bader charges", "method": {"name": "r²SCAN+rVV10, with Bader's analysis of the density", "program": "our DFT code", "known_error": "In our tests on over 100 crystals, our DFT code's and VASP's mean charges of an element differed by 0.01 e in the median, and by about 0.3 e at most, in perchlorates, where our DFT code's match a calculation with all the electrons."}, "notes": ["A Bader charge is not an oxidation state: in a salt it's usually smaller, and in an alloy it also counts how the atoms share the space.", "Our own script averages the atoms' charges, and gives any maximum of the density on a bond between two like atoms of a non-metal or metalloid to those atoms.", "Electrons between the atoms, as in an electride, count as an atom's unless the density has a maximum there.", "The values leave out spin–orbit coupling.", "The remaining notes are on the crystal's structure and ground state.", "A real form can lie above another if it is made at high pressure or temperature. DFT can also misrank two forms, as r²SCAN puts rutile above anatase, and hcp Co above bcc."], "values": {"mean_charges_e": {"Rh": -0.22, "Te": 0.11}, "mean_basin_volumes_Å3": {"Rh": 17.7, "Te": 27.1}}, "structure": {"cell": {"a": 3.922, "c": 5.405}, "sites": [["Rh", "1a", 0, 0, 0], ["Te", "2d", "1/3", "2/3", 0.254]], "relaxed_in": "r²SCAN+rVV10", "starting_structure": "a calculated one from the Materials Project"}, "ground_state": {"method": "r²SCAN+rVV10", "program": "our DFT code", "energy_above_hull_meV_per_atom": 38, "magnetic_order": "none"}, "notes_on_the_results": {"notes": ["The remaining notes are on the crystal's structure and ground state.", "The crystal lies 38 meV per atom above another structure of this formula, one built by analogy with a form of IrTe₂, in space group C2/m."]}, "run_times": {"this_property": ["Our DFT code, r²SCAN+rVV10 single point with Bader charges (3 atoms, 3,468 k-points): 15 s on 4 vCPUs (AMD EPYC)."]}}